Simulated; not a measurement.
{"formula": "FrAgPaSe3", "space_group": "Cmcm", "property": "relaxed structure and formation energy", "method": {"name": "r²SCAN+rVV10", "program": "dft", "known_error": "On compounds of Pa to Cm in our tests, with or without rVV10, it missed over 50 measured formation enthalpies by 0.07 to 0.08 eV per atom and 147 volumes by 2.2% on average."}, "notes": ["A learned potential took the relaxation's first steps, and DFT finished it. No distortion of lower symmetry was looked for, except any that an order of spins or orbitals brings, so the crystal may be unstable against one.", "The values with spin–orbit coupling rest on a further run, with no atom moved and the spins started along c. All the others leave it out. With Pa to Cm we haven't tested the coupling's effect on the formation energy against measurement, and it can differ much between functionals and between programs.", "The hull is built from a list of measured and predicted phases of these elements, in the same method. Most of those were relaxed by a learned potential and then loosely by DFT, which in a few left the potential's cell as it was.", "A label such as Se1 counts that element's sites, in the structure's order.", "Our list of phases has no other structure of this formula, so none was compared.", "Nearly all the compounds of Fr from which the hull is built are copies of like elements' compounds, so a missing competing phase is likelier than usual.", "Few compounds of Pa have been made, so a missing competing phase is likelier than usual.", "A partly filled 5f shell has several states in r²SCAN, and a calculation can end in one that is up to 0.1 eV per atom above the lowest, with another gap and another ranking of the magnetic orders.", "The moments on protactinium are the spins alone, without the orbital moment, which opposes the spin and is usually as large or larger. The real moments on protactinium, and their order, may be quite different, or they may vanish.", "Francium and protactinium have no stable isotopes, so this crystal is radioactive.", "Its gap is called direct or indirect in the zone of the magnetic cell, which is twice as large as the crystal's primitive cell and folds its bands. r²SCAN puts the filled 5f levels of protactinium too high and the empty ones too low, so the real gap may be much wider than r²SCAN's.", "With spin–orbit coupling a gap in r²SCAN+rVV10 is usually too narrow, so it needn't be nearer the real one than the gap without.", "r²SCAN+rVV10 can choose the wrong magnetic order, or give one to a crystal that really has none."], "caution": "Some of these results are doubtful; see the notes after them.", "structure": {"cell": {"a": 4.285, "b": 15.914, "c": 10.982}, "sites": [["Fr", "4c", 0, 0.2553, 0.25], ["Ag", "4c", 0, 0.5416, 0.25], ["Pa", "4a", 0, 0, 0], ["Se", "4c", 0, 0.9422, 0.25], ["Se", "8f", 0, 0.3806, 0.5405]], "relaxed_in": "r²SCAN+rVV10", "before_relaxation": {"source": "a guess, made by putting other elements into another crystal's structure, with its cell estimated from like compounds, by learned potentials and a fit to DFT's volumes", "space_group": "Cmcm", "cell": {"a": 4.342, "b": 16.239, "c": 11.08}, "sites": [["Fr", "4c", 0, 0.2554, 0.25], ["Ag", "4c", 0, 0.5382, 0.25], ["Pa", "4a", 0, 0, 0], ["Se", "4c", 0, 0.9405, 0.25], ["Se", "8f", 0, 0.3829, 0.5429]]}}, "values": {"formation_energy_eV_per_atom": -1.34, "energy_above_hull_meV_per_atom": 5, "band_gap_eV": 0.86, "gap_is_direct": true, "least_direct_gap_eV": 0.86, "density_g_per_cm3": 7.09, "volume_Å3_per_atom": 31.2, "magnetic_order": "antiferromagnetic", "kind_of_order_is_decided_in_this_method": true, "net_moment_μB_per_formula_unit": 0.0, "formation_energy_with_spin_orbit_eV_per_atom": -1.337, "band_gap_with_spin_orbit_eV": 0.69, "dimensions_of_bonding": 3, "is_polar": false, "nearest_neighbours_Å": {"Ag–Se": 2.61, "Pa–Se": 2.9, "Fr–Se": 3.67}, "neighbours": {"Fr": "8 Se (2 at 3.67, 2 at 3.76 and 4 at 3.82 Å)", "Ag": "4 Se (2 at 2.61 and 2 at 2.66 Å) and 4 Pa at 3.54 Å [AgSe₄ tetrahedron, angles 106 to 123°]", "Pa": "6 Se at 2.90 Å and 4 Ag at 3.54 Å [PaSe₆ octahedron, angles 85 to 95°]", "Se1": "2 Ag at 2.66 Å, 2 Pa at 2.90 Å and 2 Fr at 3.67 Å", "Se2": "1 Ag at 2.61 Å, 2 Pa at 2.90 Å and 3 Fr (1 at 3.76 and 2 at 3.82 Å)"}, "lowest_mixture_of_other_formulas": [{"formula": "FrPaSe3", "space_group": "Pm-3m", "share_of_atoms": 0.833, "formation_energy_eV_per_atom": -1.614, "structure_is_by_analogy": true}, {"formula": "Ag", "share_of_atoms": 0.167}], "energy_above_that_mixture_meV_per_atom": 5}, "notes_on_the_results": {"notes": ["Through its 4 Se, Ag shares edges with 4 Pa, and corners with 2 Ag (Ag–Se–Ag 107°). Through its 6 Se, Pa shares edges with 4 Ag and 2 Pa, and corners with 2 Pa (Pa–Se–Pa 143°). That count leaves out Fr.", "The formation energy is relative to bcc Fr (a calculated form, as the solid has never been made), fcc Ag, tetragonal Pa and trigonal Se.", "The relaxed crystal is itself among the listed phases, one built by analogy with a form of CsAgUSe₃.", "Spin–orbit coupling changes the gap by at most a third, and on average narrows the direct gaps by under a third of the least one, so the bands are taken not to be inverted by it. Its band edges weren't searched for again with spin–orbit coupling, so its gap with that may be too wide."]}, "run_times": {"relaxation_and_ground_state": ["The learned potential PET-MAD, first guess at the structure, which DFT may not use (12 atoms): 11 s on 4 vCPUs (AMD EPYC).", "r²SCAN+rVV10 single point, 2 runs (12 atoms): 58 s (120 k-points, light settings) and 1.7 min (48 k-points, spin-polarised) on 4 vCPUs (Intel Xeon).", "r²SCAN+rVV10 single point, 15 runs (spin-polarised): from 14 s (12 atoms, 120 k-points, light settings) to 15 min (24 atoms, 90 k-points, light settings) on 16 vCPUs, summing to 35 min.", "r²SCAN+rVV10 relaxation, 2 runs (spin-polarised, 7 steps): 2.1 min (12 atoms, 120 k-points) and 13 min (24 atoms, 36 k-points) on 16 vCPUs.", "r²SCAN+rVV10 single point with band energies, 3 runs (24 atoms, spin-polarised): from 3.3 min (20 k-points, bands at 15 k-points) to 4.8 min (60 k-points, bands at 35 k-points) on 16 vCPUs (Intel Xeon), summing to 13 min.", "r²SCAN+rVV10+SOC single point with band energies (24 atoms, 20 k-points, bands at 15 k-points): 31 min on 32 vCPUs (Intel Xeon).", "Together these used 33 vCPU-hours."]}}